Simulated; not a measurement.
{"formula": "GdNpRu2", "space_group": "P4/mmm", "property": "Mössbauer parameters", "of": {"nucleus": "237Np"}, "method": {"name": "r²SCAN", "program": "dft", "known_error": "In our tests its isomer shifts missed 6 measured ones by 6 mm/s on average, of a range of 92."}, "notes": ["The parameters are for atoms at rest. They are calculated with harder PAW data than usual. Velocities are for the γ ray of 59.54 keV. The coupling is eQVzz, for the ground level's tabulated quadrupole moment Q of +3886 mb (Stone, IAEA, INDC(NDS)-0833, 2021).", "The isomer shift is against NpAl₂, from the density at the nucleus by a straight line that is fitted to the measured shifts of 6 sites. So few sites, of which only one is in a metal, make the known error itself unsure. The one of Np(VI) was missed by 16 mm/s when it was left out of the fit. We haven't compared this nucleus's calculated couplings with measured ones.", "Spin–orbit coupling is left out, which can move the gradients at and beside Gd and Np. In our tests it moved some heavy elements' by next to nothing, and Bi's in Bi₂Se₃ by over half.", "The gradients are those of the magnetic state, whose order, uneven filling of the orbitals or slight distortion can give a site a gradient or an asymmetry that the structure's symmetry forbids.", "The remaining notes are on the crystal's structure and ground state.", "A partly filled 5f shell has several states in r²SCAN, and a calculation can end in one that is up to 0.1 eV per atom above the lowest, with another gap and another ranking of the magnetic orders. In our tests, r²SCAN's volumes for metals with moments on uranium, plutonium or americium ran from 6% too small to 15% too large.", "The ground state's moments on neptunium are the spins alone, without the orbital moments that spin–orbit coupling brings. The real moments on neptunium, and their order, may be quite different, and in many such metals they vanish.", "DFT can miss strong correlation in the 5f bands of neptunium, so the real states at the Fermi level may be quite different.", "r²SCAN can give a metal moments that are too large, or that the real one lacks, and can choose the wrong order."], "caution": "The crystal's structure or ground state is in some doubt; see the notes after the results.", "structure": {"cell": {"a": 3.367, "c": 6.959}, "sites": [["Gd", "1a", 0, 0, 0], ["Np", "1b", 0, 0, 0.5], ["Ru", "2h", 0.5, 0.5, 0.2777]], "relaxed_in": "r²SCAN", "starting_structure": "a calculated one from the Open Quantum Materials Database"}, "values": {"sites": {"Np": {"isomer_shift_mm_per_s": -36, "quadrupole_coupling_mm_per_s": null}}}, "ground_state": {"method": "r²SCAN", "program": "dft", "energy_above_hull_meV_per_atom": 73, "magnetic_order": "ferrimagnetic"}, "notes_on_the_results": {"notes": ["At Np the calculation gives a quadrupole coupling eQVzz of −30.11 mm/s, from Vzz = −15.4 along c and η = 0, with Vzz in 10²¹ V/m².", "No quadrupole coupling is given as a value, since the f shell may be partly filled, and this calculation can't be relied on for which of its orbitals are filled.", "No hyperfine field is given, since at Np it usually comes mostly from the 5f electrons' orbital moment, which needs spin–orbit coupling.", "The remaining notes are on the crystal's structure and ground state.", "Learned potentials relaxed some other structures of this formula and put them higher, and DFT didn't calculate them, so one may still be lower."]}, "run_times": {"this_property": ["r²SCAN single point with electric field gradients, 2 runs (4 atoms, spin-polarised, 800 eV cutoff): 2.6 min (5,054 k-points) and 5.3 min (12,672 k-points) on 16 vCPUs (Intel Xeon)."]}}